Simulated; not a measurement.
{"formula": "Pr3Al4AmO12", "space_group": "C2", "property": "relaxed structure and formation energy", "method": {"name": "r²SCAN", "program": "our DFT code", "known_error": "On compounds of Pa to Cm in our tests, with or without rVV10, it missed over 50 measured formation enthalpies by 0.07 to 0.08 eV per atom and 147 volumes by 2.2% on average."}, "notes": ["DFT took every step of the relaxation. No distortion of lower symmetry was looked for, except any that an order of spins or orbitals brings, so the crystal may be unstable against one.", "The values with spin–orbit coupling rest on a further run, with no atom moved and the spins started along c. All the others leave it out.", "The hull is built from a list of measured and predicted phases of these elements, in the same method. Most of those were relaxed by a learned potential and then loosely by DFT, which in a few left the potential's cell as it was.", "The density takes Am's mass number as 243.", "A label such as Pr1 counts that element's sites, in the structure's order.", "Nearly all the compounds of Am from which the hull is built are copies of like elements' compounds, so a missing competing phase is likelier than usual.", "Pr is calculated as trivalent, with its 4f electrons held in the core, so their moment and levels are left out. Its PAW file is pslibrary's, regenerated with an added f projector that was set by agreement with VASP.", "Holding 4f in the core leaves false steps in formation energy from one lanthanide to the next. In our tests against measurement, and relative to La₂O₃, the sesquioxides in plain r²SCAN are bound too weakly by 0.4 eV for each Pr, 0.25 for Nd and 0.1 for Sm, and too strongly by up to 0.1 for Tb to Er and 0.2 for Tm. Gd's and Lu's, with 4f in the valence, are 0.15 and 0.2 too weak on that scale. The steps are smaller in alloys. The energy above the hull mostly cancels these steps. A frozen 4f shell overstates the lanthanides' contraction. In our r²SCAN tests against measured cells, insulators' volumes were typically 2% too large with Pr or Nd and 1 to 2% too small with Dy to Tm, against 0.5% too large with Y, La or Lu. Pr's filled 4f level can really lie above the anions' bands, and narrow the gap greatly. Pr₂O₃'s measured optical gap is 3.9 eV (quoted by Boust et al., arXiv:2110.00400), while in our test HSE06 gave 5.3 with Pr's 4f shell frozen.", "A partly filled 5f shell has several states in r²SCAN, and a calculation can end in one that is up to 0.1 eV per atom above the lowest, with another gap and another ranking of the magnetic orders. An order of the 5f electrons can distort a crystal far more here than it really does: in our tests it strained a cubic one by 3.5%. In our tests against measurement, r²SCAN bound trivalent americium too weakly, by about 0.8 eV for each Am atom, and tetravalent by 0.4. So it can make americium divalent where it really isn't.", "The moments on americium are the spins alone, without the orbital moment. In trivalent americium, the usual kind, the orbital moment cancels the spin, so americium may really have no moment.", "Americium has no stable isotope, so this crystal is radioactive.", "The formation energy isn't corrected for spin–orbit coupling.", "With spin–orbit coupling a gap in r²SCAN is usually too narrow, unless the bands are inverted, so it needn't be nearer the real one than the gap without.", "Its values with spin–orbit coupling are our DFT code's without it, plus the changes that VASP finds in r²SCAN, since our DFT code can't add it with our PAW files that hold 4f electrons in the core.", "r²SCAN can choose the wrong magnetic order, or give one to a crystal that really has none."], "caution": "Some of these results are doubtful; see the notes after them.", "values": {"formation_energy_eV_per_atom": -3.489, "energy_above_hull_meV_per_atom": 5, "band_gap_eV": 0.35, "density_g_per_cm3": 7.49, "volume_Å3_per_atom": 10.71, "magnetic_order_without_4f_moments": "ferromagnetic", "kind_of_order_is_decided_in_this_method": false, "net_moment_without_4f_moments_μB_per_formula_unit": 6.0, "band_gap_with_spin_orbit_eV": 0.22, "dimensions_of_bonding": 3, "is_polar": true, "nearest_neighbours_Å": {"Al–O": 1.89, "Am–O": 2.4, "Pr–O": 2.42}, "neighbours": {"Pr1 and Pr2": "12 O at 2.42 to 2.95 Å [PrO₁₂ cuboctahedron]", "Al1 and Al2": "6 O at 1.89 to 1.91 Å [AlO₆ octahedron]", "Am": "12 O at 2.40 to 2.96 Å [AmO₁₂ cuboctahedron]", "O1 and O6": "2 Al at 1.90 to 1.91 Å (164 to 168° apart) and 4 Pr at 2.43 to 2.94 Å", "O2 and O5": "2 Al at 1.89 to 1.90 Å (162 to 167° apart), 2 Am (1 at 2.40 to 2.50 and 1 at 2.83 to 2.96 Å) and 2 Pr at 2.51 to 2.81 Å", "O3 and O7": "2 Al at 1.89 to 1.90 Å (163 to 169° apart), 3 Pr at 2.42 to 2.95 Å and 1 Am at 2.71 to 2.81 Å", "O4": "2 Al at 1.90 Å (166° apart), 1 Am at 2.47 Å and 3 Pr (1 at 2.52, 1 at 2.81 and 1 at 2.86 Å)"}, "shortest_distances_of_other_pairs_Å": {"Pr–Al": 3.24, "Al–Am": 3.25, "Al–Al": 3.73, "Pr–Am": 3.74, "Pr–Pr": 3.76}, "lowest_mixture_of_other_formulas": [{"formula": "PrAlO3", "space_group": "R-3c", "share_of_atoms": 0.75, "formation_energy_eV_per_atom": -3.555, "structure_is_from": "the Materials Project"}, {"formula": "AlAmO3", "space_group": "Pnma", "share_of_atoms": 0.25, "formation_energy_eV_per_atom": -3.312, "structure_is_by_analogy": true}], "energy_above_that_mixture_meV_per_atom": 5}, "structure": {"cell": {"a": 9.194, "b": 5.365, "c": 9.201, "beta": 109.29}, "sites": [["Pr", "2a", 0, 0, 0], ["Pr", "4c", 0.2495, 0.4946, 0.251], ["Al", "4c", 0.1241, 0.9962, 0.3754], ["Al", "4c", 0.126, 0.4969, 0.8747], ["Am", "2b", 0, 0.5, 0.5], ["O", "2a", 0, 0.5478, 0], ["O", "2b", 0, 0.052, 0.5], ["O", "4c", 0.0107, 0.2449, 0.2367], ["O", "4c", 0.0139, 0.7423, 0.7329], ["O", "4c", 0.2352, 0.7449, 0.5137], ["O", "4c", 0.2383, 0.2502, 0.0148], ["O", "4c", 0.2465, 0.9452, 0.2483]], "relaxed_in": "r²SCAN", "before_relaxation": {"source": "a guess, made by putting other elements into another crystal's structure, with its cell estimated from like compounds, by learned potentials and a fit to DFT's volumes", "space_group": "R32", "cell": {"a": 5.323, "c": 25.895}, "sites": [["Pr", "3a", 0, 0, 0], ["Pr", "6c", 0, 0, 0.2498], ["Al", "6c", 0, 0, 0.1251], ["Al", "6c", 0, 0, 0.3751], ["Am", "3b", 0, 0, 0.5], ["O", "9d", 0.4509, 0, 0], ["O", "9e", 0.4475, 0, 0.5], ["O", "18f", 0.0004, 0.5494, 0.2498]]}}, "notes_on_the_results": {"notes": ["The crystal's relaxation began in space group R32 with 20 atoms in the primitive cell, and didn't keep that symmetry.", "Through its 12 O, Pr1 shares faces with 6 Pr and 8 Al, and corners with 6 Pr and 6 Am. Through its 12 O, Pr2 shares faces with 3 Pr, 8 Al and 3 Am, and corners with 12 Pr. Through its 6 O, Al1 shares faces with 5 Pr and 3 Am, and corners with 6 Al (Al–O–Al 162 to 169°). Through its 6 O, Al2 shares faces with 7 Pr and 1 Am, and corners with 6 Al (Al–O–Al 163 to 169°). Through its 12 O, Am shares faces with 6 Pr and 8 Al, and corners with 6 Pr and 6 Am.", "The formation energy is relative to double hcp Pr, fcc Al, distorted double hcp Am (antiferromagnetic in r²SCAN, unlike the real metal) and O₂ molecules.", "No other structure of this formula was found to lie lower.", "The magnetic order is undecided, since the lowest states are too close to rank with confidence.", "The starting structure's symmetry leaves electrons in a partly filled degenerate level, so strains that split it were tried too, and led to this state.", "Spin–orbit coupling, which the search of orders leaves out, splits an f shell's levels by itself, so the real crystal may gain nothing by distorting.", "Whether the band gap is direct is left open, since the calculated cell is nearly 4 copies of a smaller one, whose bands it folds together. r²SCAN puts the filled 5f levels of americium too high and the empty ones too low, so the real gap may be much wider than r²SCAN's, as it was by 1.5 to 2 eV in our tests of three dioxides.", "In VASP's r²SCAN, the gap with spin–orbit coupling is 0.22 eV, against 0.37 eV without it. Its band edges weren't searched for again with spin–orbit coupling, so its gap with that may be too wide. Its two gaps alone don't show whether spin–orbit coupling has inverted the bands."]}, "run_times": {"relaxation_and_ground_state": ["Our DFT code, r²SCAN single point, 5 runs (20 atoms, spin-polarised): from 16 s (49 k-points) to 24 s (128 k-points, light settings) on 4 vCPUs (AMD EPYC), summing to 99 s.", "Our DFT code, r²SCAN single point, 15 runs (spin-polarised): from 9 s (20 atoms, 64 k-points, light settings) to 72 s (40 atoms, 98 k-points) on 16 vCPUs (AMD EPYC), summing to 4.8 min.", "Our DFT code, r²SCAN relaxation, 3 runs (20 atoms, spin-polarised): from 22 s (196 k-points, 2 steps) to 2.9 min (96 k-points, 16 steps) on 16 vCPUs (AMD EPYC), summing to 3.9 min.", "Our DFT code, r²SCAN single point with band energies, 2 runs (20 atoms, 196 k-points, spin-polarised): 27 s (bands at 32 k-points) and 45 s (bands at 163 k-points) on 16 vCPUs (AMD EPYC)."]}}